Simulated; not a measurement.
{"formula": "CaCo3Si4O12", "space_group": "P1", "property": "relaxed structure and formation energy", "method": {"name": "r²SCAN+U (U = 2.3 eV on Co)", "program": "dft", "known_error": "On oxides and halides with a U in our tests, it missed measured formation enthalpies by 0.03 eV per atom and volumes by 1% on average. Its competing phases and elements may have used any of our builds. Put on one zero, their energies agreed within 0.13 meV per atom in nine of ten, but about one magnetic run in fifty ended in another state."}, "notes": ["A learned potential took the relaxation's first steps, and DFT finished it. No distortion of lower symmetry was looked for, except any that an order of spins or orbitals brings, so the crystal may be unstable against one.", "The hull is built from a list of measured and predicted phases of these elements, in the same method. Most of those were relaxed by a learned potential and then loosely by DFT, which in a few left the potential's cell as it was.", "The energies of the metals with a U, and of O₂, F₂ and Cl₂, each have a shift that is fitted to measured formation enthalpies.", "A label such as Co1 counts that element's sites, in the structure's order.", "The formation energy is relative to fcc Ca, Co's fitted energy, diamond Si and O₂'s fitted energy.", "Our list of phases has no other structure of this formula, so none was compared.", "Its gap is called direct or indirect in the zone of the magnetic cell, which is twice as large as the crystal's primitive cell and folds its bands.", "In our tests on oxides, the gap in r²SCAN with a U missed measured ones by 0.5 eV on average, and was about as often too wide as too narrow.", "r²SCAN+U can choose the wrong magnetic order, or give one to a crystal that really has none.", "With a U, an order of the d orbitals can distort a crystal far more than it really does."], "caution": "Some of these results are doubtful; see the notes after them.", "values": {"formation_energy_eV_per_atom": -2.622, "energy_above_hull_meV_per_atom": 14, "band_gap_eV": 2.92, "gap_is_direct": false, "least_direct_gap_eV": 2.95, "density_g_per_cm3": 3.94, "volume_Å3_per_atom": 10.97, "magnetic_order": "antiferromagnetic", "kind_of_order_is_decided_in_this_method": true, "net_moment_μB_per_formula_unit": 0.0, "dimensions_of_bonding": 3, "is_polar": true, "nearest_neighbours_Å": {"Si–O": 1.59, "Co–O": 2.01, "Ca–O": 2.28}, "neighbours": {"Ca": "8 O at 2.28 to 2.69 Å", "Co1 and Co2": "6 O at 2.05 to 2.18 Å [CoO₆ octahedron, angles 80 to 99°]", "Co3": "4 O at 2.01 to 2.06 Å [CoO₄, with angles of 85 to 178°]", "Si1, Si2, Si3 and Si4": "4 O at 1.59 to 1.67 Å [SiO₄ tetrahedron, angles 104 to 118°]", "O1 and O12": "1 Si at 1.61 Å, 2 Co at 2.10 to 2.18 Å and 1 Ca at 2.33 Å", "O2 and O11": "1 Si at 1.61 Å and 2 Co at 2.01 to 2.13 Å", "O3, O4, O9 and O10": "2 Si at 1.64 to 1.67 Å (136 to 138° apart) and 1 Ca at 2.54 to 2.69 Å", "O5 and O8": "1 Si at 1.62 Å and 3 Co at 2.05 to 2.17 Å", "O6 and O7": "1 Si at 1.59 Å, 1 Co at 2.05 Å and 1 Ca at 2.28 Å"}, "shortest_distances_of_other_pairs_Å": {"Ca–Si": 3.02, "Co–Co": 3.02, "Si–Si": 3.06, "Co–Si": 3.12, "Ca–Co": 3.17}, "lowest_mixture_of_other_formulas": [{"formula": "CaCoSi2O6", "space_group": "C2/c", "share_of_atoms": 0.5, "formation_energy_eV_per_atom": -2.886, "structure_is_from": "the Materials Project"}, {"formula": "Co2SiO4", "space_group": "Pnma", "share_of_atoms": 0.35, "formation_energy_eV_per_atom": -2.073}, {"formula": "SiO2", "space_group": "P3_221", "share_of_atoms": 0.15, "formation_energy_eV_per_atom": -3.12, "structure_is_from": "the Materials Project"}], "energy_above_that_mixture_meV_per_atom": 14}, "structure": {"cell": {"a": 5.25, "b": 6.622, "c": 6.626, "alpha": 84.98, "beta": 77.43, "gamma": 77.66}, "sites": [["Ca", "1a", 0, 0, 0], ["Co", "1a", 0.0003, 0.3896, 0.613], ["Co", "1a", 0.5005, 0.1999, 0.8007], ["Co", "1a", 0.5005, 0.5564, 0.4469], ["Si", "1a", 0.4908, 0.1022, 0.3194], ["Si", "1a", 0.5091, 0.6815, 0.8997], ["Si", "1a", 0.9992, 0.9152, 0.4958], ["Si", "1a", 0.9997, 0.5038, 0.0862], ["O", "1a", 0.098, 0.3284, 0.9168], ["O", "1a", 0.1155, 0.6793, 0.5638], ["O", "1a", 0.2419, 0.6339, 0.0719], ["O", "1a", 0.2473, 0.9815, 0.3193], ["O", "1a", 0.3978, 0.2694, 0.4991], ["O", "1a", 0.4207, 0.9098, 0.8092], ["O", "1a", 0.5802, 0.1924, 0.0907], ["O", "1a", 0.6023, 0.5031, 0.7309], ["O", "1a", 0.753, 0.6807, 0.0194], ["O", "1a", 0.7572, 0.9293, 0.3664], ["O", "1a", 0.8823, 0.4352, 0.3214], ["O", "1a", 0.9028, 0.0836, 0.6718]], "relaxed_in": "r²SCAN+U (U = 2.3 eV on Co)", "before_relaxation": {"source": "a calculated one from the Materials Project", "space_group": "C2", "cell": {"a": 9.884, "b": 9.071, "c": 5.307, "beta": 107.44}, "sites": [["Ca", "2a", 0, 0, 0], ["Co", "2a", 0, 0.3896, 0], ["Co", "2b", 0, 0.1973, 0.5], ["Co", "2b", 0, 0.5509, 0.5], ["Si", "4c", 0.2057, 0.7084, 0.0012], ["Si", "4c", 0.2105, 0.8895, 0.5093], ["O", "4c", 0.1156, 0.3839, 0.3972], ["O", "4c", 0.1205, 0.5574, 0.8832], ["O", "4c", 0.1216, 0.2044, 0.8995], ["O", "4c", 0.1403, 0.0479, 0.4204], ["O", "4c", 0.1478, 0.7807, 0.241], ["O", "4c", 0.1517, 0.829, 0.7526]]}}, "notes_on_the_results": {"notes": ["The crystal's structure is within 0.1 Å of space group C2.", "The crystal's relaxation began in space group C2 with 20 atoms in the primitive cell, and didn't keep that symmetry.", "Through its 8 O, Ca shares edges with 3 Co and 4 Si, and corners with 4 Si. Through its 6 O, Co1 shares edges with 1 Ca and 4 Co, and corners with 6 Si. Through its 6 O, Co2 shares edges with 2 Ca and 3 Co, and corners with 6 Si. Through its 4 O, Co3 shares edges with 3 Co, and corners with 4 Si. Through its 4 O, each Si shares an edge with 1 Ca, and corners with 1 Ca, 4 Co and 2 Si (Si–O–Si 136 to 138°).", "Occupations of the d shells' natural orbitals, out of 1 for each spin, with U = 2.3 eV on Co: Co1, majority 1.00 × 4, 0.99 and minority 1.00, 0.99, 0.11, 0.10, 0.03; Co2, majority 1.00 × 4, 0.99 and minority 1.00, 0.99, 0.11, 0.10, 0.03; Co3, majority 1.00 × 4, 0.99 and minority 1.00 × 2, 0.13, 0.07, 0.05.", "The electrons with a U may settle in several states, and this is the lowest that a search found in this cell. The orbitals with a U have less symmetry than the starting structure, and the atoms were free to follow."]}, "run_times": {"relaxation_and_ground_state": ["The learned potential PET-OMat, first guess at the structure, which DFT may not use (20 atoms): 9 s on 4 vCPUs (AMD EPYC).", "r²SCAN+U single point, 4 runs (20 atoms): from 14 s (36 k-points, light settings) to 85 s (32 k-points, spin-polarised, light settings) on 4 vCPUs (AMD EPYC), summing to 3.4 min.", "r²SCAN+U single point, 40 runs (spin-polarised): from 17 s (20 atoms, 36 k-points, light settings) to 1.7 min (40 atoms, 18 k-points, light settings) on 16 vCPUs (AMD EPYC), summing to 39 min.", "r²SCAN+U search for the lowest filling of the orbitals, 3 runs (spin-polarised, light settings): from 2.1 min to 6.0 min (both of those: 20 atoms, 12 k-points) on 4 vCPUs (AMD EPYC), summing to 13 min.", "r²SCAN+U relaxation, 6 runs (spin-polarised): from 48 s (20 atoms, 45 k-points, 7 steps) to 4.7 min (40 atoms, 96 k-points, 2 steps) on 16 vCPUs (AMD EPYC), summing to 13 min.", "r²SCAN+U single point with band energies, 2 runs (40 atoms, 96 k-points, spin-polarised): 76 s (bands at 22 k-points) and 1.8 min (bands at 69 k-points) on 16 vCPUs (AMD EPYC).", "Together these used 16 vCPU-hours."]}}